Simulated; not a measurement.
{"material": "amorphous TiZrO₄ on Si", "family": "amorphous insulators on silicon, germanium and other cubic channels", "design": {"channel": "Si", "host": "Ti", "guest": "Zr", "share": 0.5, "nitrogen": 0}, "what": "one periodic stack of amorphous TiZrO₄ and Si(001), with two interfaces", "formula": "Ti19Zr19O92Si88", "method": "A stack is periodic, with two abrupt interfaces on Si(001), and has no native oxide, interlayer, hydrogen or fixed charge. The insulator has just enough extra anions to take the electrons of the faces' cut bonds. The insulator was melted and quenched between the faces by the learned potential PET-MAD, with every mass set to 25 u, under restraints that keep the channel whole, its back bonds free of anions, the anions apart and the film unpolarised. Then r²SCAN relaxed it for up to about eight steps at one k-point, with the channel's inner planes held, and lined up the two sides by the potentials at their atoms. The insulator's edges are medians over 6 cells of the glass alone, which PET-MAD quenched and r²SCAN relaxed. They are from PBE0 with 1/ε∞ of exact exchange, in one snapshot of PET-MAD's zero-point and 300 K vibrations. The channel's edges are HSE06's at r²SCAN's lattice, with the valence edge raised as spin–orbit coupling raises r²SCAN's. The code is our DFT code, but for the channel's lattice and spin–orbit shift and the glass's ε∞, which are VASP's.", "check_against_measurements": {"summary": "This method failed its check, against internal photoemission from one group on 12 channels and photoemission from seven groups on silicon. Between channels, a change in the insulator's conduction edge over the channel's valence edge was 0.68 eV off (root mean square), where 0.5 was allowed and predicting no change gives 0.70. A change of insulator was 0.69 eV off for electrons, against 0.64, and 0.87 for holes, against 0.92. Without silica, both were about twice as far off as predicting no change. Against internal photoemission, the conduction edges of insulators other than silica lay 0.5 eV too low on silicon, on average, and 0.5 eV too high on germanium. Barriers for holes were 0.7 eV too high on average, and Al₂O₃'s and HfO₂'s on silicon 0.9 to 2.3 eV too high. Nine of the alloy channels weren't compared, SiGe among them. The channel's gap, which the barrier for electrons subtracts, is unchecked, as are the density, the permittivity and the bonds.", "properties": {}}, "caveats": ["The potential feels no long-range field, and it sets where the ions near the interface end up, and so the interface's dipole. Melting eight pairs again in r²SCAN moved their mean barriers by up to 0.7 eV, and the standard errors leave that out.", "A stack has a gap if r²SCAN gives it over 0.3 eV at its one k-point. The others are averaged in, and the mean is unsound if they are the majority.", "By our own rule, a cell is partly crystallised if its cations' strongest Bragg peak is over half a perfect crystal's. Glassy ones have 0.15 to 0.4 of it, and some lie between.", "The hybrid's gaps of these glasses can miss those of real films by about 2 eV either way. Silica's is 9.9 eV against a measured 8.9 (Afanas'ev and Stesmans, 2000)."], "against_photoemission": "This very pair wasn't compared. In the check's TiO₂ on Si, the barrier for holes is 1.13 eV above one group's measured value. In the check's ZrO₂ on Si, the insulator's conduction edge over the channel's valence edge is 0.57 eV below the median of 3 series of measurements (whose values span 1.0 eV), and the barrier for holes is 0.30 eV above the median of 3 series of measurements (whose values span 0.6 eV). This design may miss by another amount.", "this_stack": {"electron_barrier_ev": 0.083, "hole_barrier_ev": 3.837, "r2scan_gap_at_one_k_point_ev": 0.145}, "mean_of_all_stacks": {"electron_barrier_ev": 0.353, "hole_barrier_ev": 3.566, "percent_with_a_gap": 70.0}, "partly_crystallised": false, "strongest_bragg_peak_of_the_cations": 0.226, "mean_atom_of_the_channel_faces": {"bonds_to_insulator_anions": 2.0, "bonds_to_insulator_cations": 0.0, "bonds_along_the_face": 0.0, "share_with_under_four_bonds": 0.0}, "largest_force_left_ev_angstrom": 0.088, "quench_ps": 14.1, "structure_from_learned_potential": {"lattice_angstrom": [[10.88, 0.0, 0.0], [0.0, 10.88, 0.0], [0.0, 0.0, 30.639]], "sites_fractional": [["Si", 0.9847, 0.9767, 0.4467], ["Si", 0.2847, 0.2734, 0.4446], ["Si", 0.9865, 0.4799, 0.4462], ["Si", 0.2768, 0.772, 0.443], ["Si", 0.4885, 0.9725, 0.4454], ["Si", 0.7822, 0.2698, 0.4427], ["Si", 0.4836, 0.4867, 0.4397], ["Si", 0.7737, 0.7686, 0.4443], ["Si", 0.1314, 0.3746, 0.4018], ["Si", 0.384, 0.1229, 0.4019], ["Si", 0.1289, 0.8767, 0.4008], ["Si", 0.3761, 0.6283, 0.3973], ["Si", 0.6322, 0.3751, 0.4001], ["Si", 0.8837, 0.1226, 0.4002], ["Si", 0.6288, 0.8712, 0.3995], ["Si", 0.8798, 0.6228, 0.4012], ["Si", 0.0053, 0.2507, 0.3561], ["Si", 0.2518, 0.004, 0.3564], ["Si", 0.0032, 0.7501, 0.3562], ["Si", 0.2488, 0.501, 0.3552], ["Si", 0.5043, 0.2498, 0.356], ["Si", 0.7516, 0.0021, 0.3559], ["Si", 0.5034, 0.7508, 0.3543], ["Si", 0.752, 0.5033, 0.3555], ["Si", 0.125, 0.125, 0.3107], ["Si", 0.375, 0.375, 0.3107], ["Si", 0.125, 0.625, 0.3107], ["Si", 0.375, 0.875, 0.3107], ["Si", 0.625, 0.125, 0.3107], ["Si", 0.875, 0.375, 0.3107], ["Si", 0.625, 0.625, 0.3107], ["Si", 0.875, 0.875, 0.3107], ["Si", 0.0, 0.0, 0.2663], ["Si", 0.25, 0.25, 0.2663], ["Si", 0.0, 0.5, 0.2663], ["Si", 0.25, 0.75, 0.2663], ["Si", 0.5, 0.0, 0.2663], ["Si", 0.75, 0.25, 0.2663], ["Si", 0.5, 0.5, 0.2663], ["Si", 0.75, 0.75, 0.2663], ["Si", 0.125, 0.375, 0.2219], ["Si", 0.375, 0.125, 0.2219], ["Si", 0.125, 0.875, 0.2219], ["Si", 0.375, 0.625, 0.2219], ["Si", 0.625, 0.375, 0.2219], ["Si", 0.875, 0.125, 0.2219], ["Si", 0.625, 0.875, 0.2219], ["Si", 0.875, 0.625, 0.2219], ["Si", 0.0, 0.25, 0.1775], ["Si", 0.25, 0.0, 0.1775], ["Si", 0.0, 0.75, 0.1775], ["Si", 0.25, 0.5, 0.1775], ["Si", 0.5, 0.25, 0.1775], ["Si", 0.75, 0.0, 0.1775], ["Si", 0.5, 0.75, 0.1775], ["Si", 0.75, 0.5, 0.1775], ["Si", 0.125, 0.125, 0.1332], ["Si", 0.375, 0.375, 0.1332], ["Si", 0.125, 0.625, 0.1332], ["Si", 0.375, 0.875, 0.1332], ["Si", 0.625, 0.125, 0.1332], ["Si", 0.875, 0.375, 0.1332], ["Si", 0.625, 0.625, 0.1332], ["Si", 0.875, 0.875, 0.1332], ["Si", 0.9988, 0.9986, 0.0873], ["Si", 0.2477, 0.2537, 0.0903], ["Si", 0.9989, 0.5026, 0.0867], ["Si", 0.2472, 0.7515, 0.0864], ["Si", 0.499, 0.0003, 0.0893], ["Si", 0.7486, 0.251, 0.0864], ["Si", 0.5039, 0.4954, 0.0875], ["Si", 0.7559, 0.7455, 0.0907], ["Si", 0.1239, 0.3735, 0.0439], ["Si", 0.3724, 0.1296, 0.0473], ["Si", 0.1201, 0.8746, 0.0395], ["Si", 0.3791, 0.625, 0.045], ["Si", 0.6238, 0.3691, 0.0382], ["Si", 0.8711, 0.1227, 0.0425], ["Si", 0.6261, 0.8668, 0.0502], ["Si", 0.8779, 0.6325, 0.0412], ["Si", 0.0228, 0.2238, 0.9998], ["Si", 0.2347, 0.0253, 0.0022], ["Si", 0.9665, 0.785, 0.9905], ["Si", 0.2724, 0.4818, 0.0029], ["Si", 0.4662, 0.2615, 0.9951], ["Si", 0.7483, 0.979, 0.0029], ["Si", 0.5269, 0.7297, 0.0022], ["Si", 0.7325, 0.5253, 0.9993], ["O", 0.0685, 0.6691, 0.6656], ["Zr", 0.2751, 0.9605, 0.7175], ["O", 0.2283, 0.8964, 0.5956], ["O", 0.8589, 0.6262, 0.8635], ["Zr", 0.9563, 0.769, 0.8754], ["O", 0.2877, 0.8074, 0.6791], ["O", 0.932, 0.0556, 0.7675], ["O", 0.6602, 0.2068, 0.6897], ["O", 0.2556, 0.2315, 0.4941], ["O", 0.1534, 0.1576, 0.7613], ["O", 0.2229, 0.545, 0.9581], ["Zr", 0.9762, 0.9502, 0.5551], ["O", 0.3764, 0.6346, 0.8742], ["O", 0.0907, 0.9838, 0.708], ["Zr", 0.779, 0.1579, 0.734], ["O", 0.381, 0.993, 0.7743], ["Zr", 0.7569, 0.6625, 0.8085], ["Ti", 0.6533, 0.5923, 0.5207], ["O", 0.1851, 0.5715, 0.7502], ["O", 0.7477, 0.3145, 0.7743], ["O", 0.6728, 0.0703, 0.7941], ["Ti", 0.9888, 0.4594, 0.8359], ["Ti", 0.0739, 0.2561, 0.588], ["Zr", 0.3801, 0.4206, 0.6966], ["O", 0.8855, 0.5546, 0.5986], ["O", 0.4123, 0.4077, 0.764], ["O", 0.8064, 0.4869, 0.9551], ["O", 0.6109, 0.586, 0.5789], ["O", 0.062, 0.3185, 0.8122], ["O", 0.2142, 0.6433, 0.5768], ["O", 0.6324, 0.8244, 0.805], ["O", 0.0714, 0.083, 0.5878], ["O", 0.1549, 0.3894, 0.5568], ["O", 0.2216, 0.7111, 0.4869], ["Zr", 0.4531, 0.4862, 0.827], ["Ti", 0.2976, 0.3245, 0.5436], ["O", 0.3266, 0.842, 0.8347], ["O", 0.3823, 0.3857, 0.4567], ["O", 0.3769, 0.0481, 0.8811], ["O", 0.2994, 0.5671, 0.6692], ["O", 0.0512, 0.4495, 0.8919], ["Ti", 0.1156, 0.6513, 0.5274], ["O", 0.6499, 0.0163, 0.9657], ["O", 0.9147, 0.2961, 0.5723], ["O", 0.5976, 0.6089, 0.8426], ["O", 0.3251, 0.2056, 0.8242], ["Zr", 0.9853, 0.8804, 0.7502], ["O", 0.5316, 0.5515, 0.4843], ["O", 0.1271, 0.015, 0.8339], ["O", 0.4659, 0.9805, 0.6988], ["Ti", 0.8723, 0.3728, 0.9192], ["O", 0.4302, 0.4141, 0.5667], ["O", 0.9097, 0.7865, 0.802], ["Zr", 0.2256, 0.525, 0.8948], ["Ti", 0.677, 0.0879, 0.5235], ["O", 0.7572, 0.4655, 0.5228], ["Ti", 0.6526, 0.6306, 0.6984], ["O", 0.5562, 0.0132, 0.4901], ["O", 0.5439, 0.5296, 0.6717], ["O", 0.5578, 0.3327, 0.8402], ["O", 0.6874, 0.5694, 0.7564], ["O", 0.4167, 0.6583, 0.7926], ["O", 0.4754, 0.1951, 0.9465], ["Zr", 0.893, 0.6815, 0.6451], ["O", 0.1162, 0.6691, 0.8554], ["O", 0.381, 0.8727, 0.4578], ["O", 0.3653, 0.3952, 0.8872], ["Ti", 0.0259, 0.1359, 0.8104], ["O", 0.3705, 0.3757, 0.9875], ["O", 0.8748, 0.8751, 0.4542], ["O", 0.5525, 0.8722, 0.8798], ["Ti", 0.2747, 0.0549, 0.6123], ["Zr", 0.5408, 0.8664, 0.6518], ["Ti", 0.8091, 0.4197, 0.5771], ["Zr", 0.5744, 0.1737, 0.6324], ["O", 0.926, 0.3019, 0.7224], ["O", 0.7244, 0.7209, 0.4916], ["O", 0.7037, 0.7427, 0.6529], ["O", 0.8151, 0.8976, 0.8721], ["O", 0.8562, 0.8865, 0.9847], ["O", 0.0331, 0.5385, 0.4917], ["O", 0.9125, 0.5303, 0.7825], ["Zr", 0.0737, 0.1783, 0.6978], ["O", 0.0154, 0.7731, 0.5402], ["O", 0.1288, 0.1236, 0.9859], ["O", 0.6705, 0.3596, 0.6103], ["O", 0.6735, 0.9926, 0.6354], ["O", 0.6249, 0.624, 0.986], ["O", 0.8156, 0.5475, 0.6901], ["Zr", 0.7287, 0.241, 0.8423], ["O", 0.805, 0.9973, 0.543], ["O", 0.3207, 0.9831, 0.9626], ["O", 0.9987, 0.7545, 0.9394], ["O", 0.2726, 0.203, 0.583], ["Ti", 0.8221, 0.9488, 0.6631], ["O", 0.9059, 0.8644, 0.6188], ["Zr", 0.2381, 0.3233, 0.7804], ["O", 0.6095, 0.1627, 0.5687], ["Ti", 0.8337, 0.4396, 0.7415], ["O", 0.8894, 0.3683, 0.4552], ["O", 0.6135, 0.1039, 0.8738], ["O", 0.73, 0.2073, 0.4866], ["Ti", 0.5365, 0.461, 0.6091], ["O", 0.0316, 0.0122, 0.4949], ["O", 0.2462, 0.0959, 0.6695], ["Ti", 0.4766, 0.7472, 0.8464], ["Zr", 0.4894, 0.9763, 0.9354], ["O", 0.8927, 0.1504, 0.8439], ["O", 0.9682, 0.2804, 0.9552], ["O", 0.4399, 0.0324, 0.6185], ["Ti", 0.1961, 0.6645, 0.7015], ["O", 0.4523, 0.3167, 0.6488], ["O", 0.1687, 0.8076, 0.7551], ["O", 0.2296, 0.3261, 0.7134], ["O", 0.4444, 0.7626, 0.6106], ["Ti", 0.6788, 0.9589, 0.8487], ["Zr", 0.4446, 0.2277, 0.8792], ["Ti", 0.2981, 0.0149, 0.8295], ["O", 0.249, 0.4849, 0.8236], ["O", 0.8959, 0.0924, 0.6782], ["Ti", 0.2815, 0.7492, 0.615], ["O", 0.8887, 0.8152, 0.7021], ["Zr", 0.2351, 0.6808, 0.8026], ["Zr", 0.5708, 0.9381, 0.753], ["O", 0.85, 0.3931, 0.8525], ["O", 0.7213, 0.9739, 0.7187], ["O", 0.0772, 0.2837, 0.6441], ["O", 0.7455, 0.2783, 0.9086], ["O", 0.5617, 0.7718, 0.7158], ["O", 0.4855, 0.8057, 0.9599]]}, "structure_after_r2scan": {"lattice_angstrom": [[10.88, 0.0, 0.0], [0.0, 10.88, 0.0], [0.0, 0.0, 30.639]], "sites_fractional": [["Si", 0.9804, 0.9767, 0.4467], ["Si", 0.2814, 0.2763, 0.4435], ["Si", 0.9835, 0.4777, 0.4455], ["Si", 0.2746, 0.7785, 0.4408], ["Si", 0.4873, 0.9745, 0.445], ["Si", 0.7765, 0.2722, 0.4443], ["Si", 0.4817, 0.4884, 0.4384], ["Si", 0.7706, 0.7688, 0.4441], ["Si", 0.1281, 0.3747, 0.4013], ["Si", 0.3819, 0.1243, 0.4023], ["Si", 0.1258, 0.8812, 0.4], ["Si", 0.3736, 0.6306, 0.3972], ["Si", 0.6315, 0.377, 0.4002], ["Si", 0.8782, 0.1239, 0.4019], ["Si", 0.6272, 0.8722, 0.3997], ["Si", 0.8779, 0.6229, 0.4017], ["Si", 0.0022, 0.249, 0.3562], ["Si", 0.2522, 0.005, 0.3558], ["Si", 0.0021, 0.7499, 0.3562], ["Si", 0.2481, 0.5008, 0.3549], ["Si", 0.5037, 0.2501, 0.3561], ["Si", 0.751, 0.0018, 0.356], ["Si", 0.5029, 0.7512, 0.3541], ["Si", 0.7522, 0.5031, 0.3552], ["Si", 0.125, 0.125, 0.3107], ["Si", 0.375, 0.375, 0.3107], ["Si", 0.125, 0.625, 0.3107], ["Si", 0.375, 0.875, 0.3107], ["Si", 0.625, 0.125, 0.3107], ["Si", 0.875, 0.375, 0.3107], ["Si", 0.625, 0.625, 0.3107], ["Si", 0.875, 0.875, 0.3107], ["Si", 0.0, 0.0, 0.2663], ["Si", 0.25, 0.25, 0.2663], ["Si", 0.0, 0.5, 0.2663], ["Si", 0.25, 0.75, 0.2663], ["Si", 0.5, 0.0, 0.2663], ["Si", 0.75, 0.25, 0.2663], ["Si", 0.5, 0.5, 0.2663], ["Si", 0.75, 0.75, 0.2663], ["Si", 0.125, 0.375, 0.2219], ["Si", 0.375, 0.125, 0.2219], ["Si", 0.125, 0.875, 0.2219], ["Si", 0.375, 0.625, 0.2219], ["Si", 0.625, 0.375, 0.2219], ["Si", 0.875, 0.125, 0.2219], ["Si", 0.625, 0.875, 0.2219], ["Si", 0.875, 0.625, 0.2219], ["Si", 0.0, 0.25, 0.1775], ["Si", 0.25, 0.0, 0.1775], ["Si", 0.0, 0.75, 0.1775], ["Si", 0.25, 0.5, 0.1775], ["Si", 0.5, 0.25, 0.1775], ["Si", 0.75, 0.0, 0.1775], ["Si", 0.5, 0.75, 0.1775], ["Si", 0.75, 0.5, 0.1775], ["Si", 0.125, 0.125, 0.1332], ["Si", 0.375, 0.375, 0.1332], ["Si", 0.125, 0.625, 0.1332], ["Si", 0.375, 0.875, 0.1332], ["Si", 0.625, 0.125, 0.1332], ["Si", 0.875, 0.375, 0.1332], ["Si", 0.625, 0.625, 0.1332], ["Si", 0.875, 0.875, 0.1332], ["Si", 0.9971, 0.9989, 0.0873], ["Si", 0.2467, 0.2545, 0.0904], ["Si", 0.9984, 0.5025, 0.087], ["Si", 0.2457, 0.7519, 0.0866], ["Si", 0.4982, 0.0006, 0.0896], ["Si", 0.748, 0.2509, 0.0866], ["Si", 0.5014, 0.4964, 0.0875], ["Si", 0.755, 0.7457, 0.0907], ["Si", 0.1205, 0.3725, 0.0436], ["Si", 0.3698, 0.1281, 0.0475], ["Si", 0.1164, 0.8729, 0.0394], ["Si", 0.375, 0.6247, 0.0444], ["Si", 0.6208, 0.3681, 0.0387], ["Si", 0.868, 0.1217, 0.0421], ["Si", 0.6231, 0.8658, 0.0504], ["Si", 0.8753, 0.6297, 0.0411], ["Si", 0.0194, 0.2226, 0.9999], ["Si", 0.2295, 0.0256, 0.0034], ["Si", 0.9609, 0.7824, 0.992], ["Si", 0.2683, 0.4799, 0.003], ["Si", 0.4617, 0.2626, 0.9967], ["Si", 0.7456, 0.9765, 0.0035], ["Si", 0.5252, 0.7275, 0.0031], ["Si", 0.7279, 0.5233, 0.0001], ["O", 0.0481, 0.6827, 0.671], ["Zr", 0.2634, 0.98, 0.7197], ["O", 0.2058, 0.8862, 0.597], ["O", 0.8611, 0.6202, 0.8611], ["Zr", 0.9536, 0.7659, 0.8771], ["O", 0.2904, 0.8246, 0.6793], ["O", 0.9263, 0.0642, 0.7638], ["O", 0.6406, 0.2075, 0.6886], ["O", 0.2485, 0.2405, 0.4938], ["O", 0.1587, 0.143, 0.7592], ["O", 0.2147, 0.5401, 0.9576], ["Zr", 0.9649, 0.9491, 0.5542], ["O", 0.3694, 0.629, 0.8759], ["O", 0.0779, 0.9788, 0.7051], ["Zr", 0.761, 0.1637, 0.7325], ["O", 0.3707, 0.9902, 0.7775], ["Zr", 0.747, 0.6697, 0.8103], ["Ti", 0.6432, 0.5965, 0.5208], ["O", 0.2303, 0.5831, 0.7419], ["O", 0.731, 0.3187, 0.7737], ["O", 0.662, 0.0746, 0.7952], ["Ti", 0.9745, 0.4543, 0.8351], ["Ti", 0.0259, 0.256, 0.5908], ["Zr", 0.346, 0.4453, 0.6995], ["O", 0.8624, 0.555, 0.6025], ["O", 0.398, 0.4039, 0.7658], ["O", 0.7972, 0.4814, 0.9547], ["O", 0.6076, 0.5725, 0.5805], ["O", 0.0519, 0.3084, 0.8115], ["O", 0.2095, 0.6349, 0.571], ["O", 0.6242, 0.8284, 0.8065], ["O", 0.0604, 0.0874, 0.5873], ["O", 0.1304, 0.3608, 0.5624], ["O", 0.2102, 0.7245, 0.4848], ["Zr", 0.4432, 0.4849, 0.8282], ["Ti", 0.2813, 0.3124, 0.547], ["O", 0.3186, 0.8373, 0.8365], ["O", 0.3818, 0.3856, 0.4536], ["O", 0.368, 0.0452, 0.8832], ["O", 0.2788, 0.5906, 0.6592], ["O", 0.0395, 0.4503, 0.8903], ["Ti", 0.1065, 0.6585, 0.5235], ["O", 0.6469, 0.0154, 0.9658], ["O", 0.8676, 0.2976, 0.5792], ["O", 0.5908, 0.6091, 0.8452], ["O", 0.3156, 0.1966, 0.8256], ["Zr", 0.9701, 0.8818, 0.748], ["O", 0.524, 0.5512, 0.4846], ["O", 0.1154, 0.0113, 0.8346], ["O", 0.4541, 0.9988, 0.7018], ["Ti", 0.8637, 0.3679, 0.9194], ["O", 0.4037, 0.4177, 0.5694], ["O", 0.8998, 0.7889, 0.8005], ["Zr", 0.2132, 0.5272, 0.8946], ["Ti", 0.6652, 0.0955, 0.5255], ["O", 0.7499, 0.4723, 0.5232], ["Ti", 0.6346, 0.6376, 0.7007], ["O", 0.5533, 0.0164, 0.4905], ["O", 0.5196, 0.5411, 0.6761], ["O", 0.5474, 0.332, 0.8428], ["O", 0.6789, 0.5783, 0.7592], ["O", 0.4141, 0.6585, 0.7953], ["O", 0.4699, 0.1955, 0.9475], ["Zr", 0.8749, 0.6876, 0.6465], ["O", 0.115, 0.678, 0.8559], ["O", 0.3801, 0.8747, 0.458], ["O", 0.3477, 0.3922, 0.884], ["Ti", 0.0138, 0.1312, 0.8108], ["O", 0.3675, 0.3763, 0.9862], ["O", 0.8734, 0.8728, 0.4556], ["O", 0.5449, 0.872, 0.8811], ["Ti", 0.2526, 0.0461, 0.6122], ["Zr", 0.5115, 0.8674, 0.6537], ["Ti", 0.7692, 0.4324, 0.5806], ["Zr", 0.5397, 0.1753, 0.6343], ["O", 0.9083, 0.3034, 0.722], ["O", 0.7174, 0.7226, 0.4917], ["O", 0.6815, 0.7428, 0.6544], ["O", 0.8048, 0.8861, 0.8723], ["O", 0.8523, 0.8845, 0.9838], ["O", 0.0353, 0.5349, 0.4913], ["O", 0.9122, 0.5252, 0.7808], ["Zr", 0.054, 0.1757, 0.6987], ["O", 0.999, 0.7712, 0.5412], ["O", 0.1264, 0.1246, 0.9849], ["O", 0.6349, 0.3586, 0.6141], ["O", 0.6467, 0.9923, 0.6377], ["O", 0.6232, 0.6234, 0.9856], ["O", 0.7964, 0.5517, 0.6916], ["Zr", 0.7147, 0.2375, 0.8418], ["O", 0.7953, 0.005, 0.544], ["O", 0.3146, 0.9801, 0.9636], ["O", 0.993, 0.748, 0.9402], ["O", 0.2987, 0.1808, 0.5806], ["Ti", 0.7974, 0.9532, 0.6628], ["O", 0.8844, 0.8662, 0.6195], ["Zr", 0.2307, 0.3141, 0.782], ["O", 0.5887, 0.1586, 0.5724], ["Ti", 0.8206, 0.4422, 0.7411], ["O", 0.886, 0.3683, 0.4574], ["O", 0.6024, 0.1027, 0.8742], ["O", 0.7196, 0.2165, 0.4895], ["Ti", 0.5071, 0.4645, 0.6124], ["O", 0.0256, 0.0109, 0.4959], ["O", 0.2294, 0.1036, 0.6691], ["Ti", 0.4687, 0.7434, 0.8497], ["Zr", 0.4836, 0.9743, 0.9382], ["O", 0.8798, 0.1407, 0.8429], ["O", 0.9633, 0.2783, 0.9546], ["O", 0.4172, 0.0156, 0.6215], ["Ti", 0.1917, 0.6899, 0.6989], ["O", 0.4224, 0.3322, 0.6538], ["O", 0.1552, 0.8069, 0.755], ["O", 0.2045, 0.3374, 0.7169], ["O", 0.4333, 0.7554, 0.6086], ["Ti", 0.6703, 0.9569, 0.8503], ["Zr", 0.4339, 0.2254, 0.8817], ["Ti", 0.2878, 0.0123, 0.8322], ["O", 0.231, 0.49, 0.8208], ["O", 0.8775, 0.0947, 0.6771], ["Ti", 0.272, 0.7347, 0.6117], ["O", 0.8638, 0.8192, 0.7026], ["Zr", 0.2317, 0.6843, 0.8014], ["Zr", 0.557, 0.9442, 0.7547], ["O", 0.8381, 0.3866, 0.8515], ["O", 0.7076, 0.9799, 0.7201], ["O", 0.0535, 0.2816, 0.6466], ["O", 0.7385, 0.2708, 0.9079], ["O", 0.5432, 0.781, 0.7183], ["O", 0.482, 0.803, 0.9604]]}, "definitions": "The barrier for holes is the channel's valence edge less the insulator's, and that for electrons is the insulator's conduction edge less the channel's. By our own rule, the glass's valence edge passes over one filled level for every 20 anions, which in oxides usually puts it 0.2 to 0.7 eV under the highest, and with nitrogen can put it further. Its conduction edge passes over up to as many empty levels that are spread over fewer than ten atoms.", "run_times": ["r²SCAN and HSE06 on the channel's crystal in our DFT code (8 atoms): 26 s on 16 vCPUs (Intel Xeon).", "melt, quench and vibrations of the glass with PET-MAD, 6 runs (102 atoms): 2,194 to 2,391 s each on 4 vCPUs (AMD EPYC).", "r²SCAN relaxation of the glass in our DFT code, 6 runs (102 atoms): 197 to 499 s each on 16 vCPUs (AMD EPYC, Intel Xeon).", "levels of the glass in our DFT code, once with HSE06 and twice with dielectric-dependent PBE0, 6 runs (102 atoms): 235 to 351 s each on 16 vCPUs (AMD EPYC, Intel Xeon).", "melt and quench of the insulator on the channel with PET-MAD, 10 runs (218 atoms): 536 to 1,252 s each on 16 vCPUs (AMD EPYC, Intel Xeon).", "r²SCAN relaxation of the stack in our DFT code, 10 runs (218 atoms): 169 to 551 s each on 16 vCPUs (AMD EPYC, Intel Xeon)."]}